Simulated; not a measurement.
{"formula": "CaFe4B4", "space_group": "P4_2/n", "property": "orbital make-up of the electronic states", "method": {"name": "r²SCAN, with Löwdin's projections of the states", "program": "our DFT code", "known_error": "In our tests on 61 crystals, our DFT code and VASP agreed within 0.05 eV on a centre and 1 point on a share nine times in ten, but another choice of orbitals often changes a share by 10 to 60% of itself, and typically moves a centre by 0.1 eV, or by 0.3 for an early metal's d and 0.7 for a metal's p."}, "notes": ["Our DFT code projects the states on free atoms' orbitals, made orthogonal by Löwdin's method, and our own script averages over energy, so counts and shares are approximate.", "A shell's centre is the mean energy of the middle 80% of its filled states, over all its element's atoms, and its marks are the means around their 10% and 90% points. Its count includes its share of the bonds, so a formally empty shell has one too.", "Energies are from the Fermi level, and states are counted down to −12 eV, or −17 for B 2p. A shell may have gaps between its marks, so its centre is a mean and needn't be a level. Weight in a distant band can pull a mark far out, and the centre too.", "Densities of states are of both spins, and are converged to about 5%, except beside narrow peaks and in dips. Those at the Fermi level are averaged over about 0.1 eV, so beside a steep edge they take in its tail.", "The rest of the states lies in shells that aren't named, such as most elements' outer s, or in no orbital, as between the atoms. Most metals' empty p shells aren't projected on, so their neighbours' counts and shares take in part of that weight.", "The empty d shell of Ca is projected on for the shares, and not for the counts.", "The d shell of Ca is wide enough to take in part of the neighbours' states, so its weight at the Fermi level can be too high.", "The remaining notes are on the crystal's structure and ground state.", "r²SCAN puts the magnetic metals Cr, Fe and Co too low in energy beside many of their compounds, so one that has been made can seem unstable, most of all where that element is among its competing phases.", "r²SCAN can give a metal moments that are too large, or that the real one lacks, and can choose the wrong order."], "values": {"filled_shells": {"Fe 3d": {"electrons_per_atom": 6.8, "centre_eV": -2.56, "lower_mark_eV": -5.0, "upper_mark_eV": -0.6}, "B 2p": {"electrons_per_atom": 2.8, "centre_eV": -3.91, "lower_mark_eV": -7.5, "upper_mark_eV": -1.3}}, "states_at_the_fermi_level_per_eV_per_atom": 0.15, "mean_states_per_eV_per_atom_in_ranges_from_the_fermi_level": {"−1.5 to 0 eV": 0.68, "−0.3 to 0 eV": 0.38, "0 to 0.3 eV": 0.21, "0 to 1.5 eV": 0.46}, "shares_at_the_fermi_level_percent": {"Fe 3d": 77, "B 2p": 13, "Ca 3d": 5, "the rest": 5}, "states_at_the_fermi_level_per_eV_per_atom_of_its_element": {"Ca 3d": 0.063, "Fe 3d": 0.26, "B 2p": 0.046}}, "structure": {"origin_choice": 2, "cell": {"a": 7.016, "c": 3.868}, "sites": [["Ca", "2a", 0.25, 0.25, 0.25], ["Fe", "8g", 0.1182, 0.6304, 0.1316], ["B", "8g", 0.0567, 0.9211, 0.1367]], "relaxed_in": "r²SCAN", "starting_structure": "a calculated one from the Alexandria database"}, "ground_state": {"method": "r²SCAN", "program": "our DFT code", "energy_above_hull_meV_per_atom": 37, "magnetic_order": "antiferromagnetic"}, "notes_on_the_results": {"notes": ["Within 1.5 eV of the Fermi level the density of states, per eV and atom and averaged over about 0.1 eV, is highest (0.97) at the lower end of that range. Within 1.5 eV of the Fermi level it is lowest (0.15) at +0.05 eV."]}, "run_times": {"this_property": ["Our DFT code, r²SCAN single point with density of states, 2 runs (36 atoms, 6×6×6 k-mesh, 11×11×11 k-mesh for the density of states, spin-polarised): 3.0 to 3.8 min each on 16 vCPUs (AMD EPYC).", "Of these, the runs added for the analysis of the shells (methods run: r²SCAN) used 48 vCPU-minutes.", "Of these, the runs added for the analysis of the Fermi level (methods run: r²SCAN) used 61 vCPU-minutes.", "A calculation may also rest on runs that weren't added for it."]}}